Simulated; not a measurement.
{"formula": "SrRuIrSi2", "space_group": "I-4m2", "property": "relaxed structure and formation energy", "method": {"name": "r²SCAN", "program": "our DFT code", "known_error": "On alloys and other crystals with few anions or none in our tests, it missed measured formation enthalpies by 0.05 eV per atom and volumes by 1.5% on average. Its competing phases and elements may have used one too. Put on one zero, their energies agreed within 0.13 meV per atom in nine of ten, but about one magnetic run in fifty ended in another state."}, "notes": ["A learned potential took the relaxation's first steps, and DFT finished it. No distortion of lower symmetry was looked for, except any that an order of spins or orbitals brings, so the crystal may be unstable against one.", "The values with spin–orbit coupling rest on a further run, with no atom moved. All the others leave it out. In our tests on six compounds, our DFT code and VASP differed by 0.01 eV per atom on average in the coupling's effect on the formation energy.", "The hull is built from a list of measured and predicted phases of these elements, in the same method. Most of those were relaxed by a learned potential and then loosely by DFT, which in a few left the potential's cell as it was.", "In our tests the cohesive energies of 22 transition metals missed by 0.4 eV per atom on average, and a compound carries its elements' errors in proportion.", "The states at the Fermi level are averaged over about 0.1 eV.", "The formation energy is relative to fcc Sr (ferromagnetic in r²SCAN, unlike the real metal; the moments lower that metal by about 8 meV per Sr atom), hcp Ru, fcc Ir and diamond Si.", "Our list of phases has no other structure of this formula, so none was compared."], "values": {"formation_energy_eV_per_atom": -0.873, "energy_above_hull_meV_per_atom": 0, "cohesive_energy_eV_per_atom": 5.78, "band_gap_eV": 0.0, "states_at_fermi_level_per_eV_per_atom": 0.4, "unenhanced_sommerfeld_coefficient_mJ_per_K2_per_mol_of_atoms": 0.94, "density_g_per_cm3": 8.03, "volume_Å3_per_atom": 18.08, "magnetic_order": "none", "formation_energy_with_spin_orbit_eV_per_atom": -0.862, "band_gap_with_spin_orbit_eV": 0.0, "states_at_fermi_level_with_spin_orbit_per_eV_per_atom": 0.41, "dimensions_of_bonding": 3, "is_polar": false, "nearest_neighbours_Å": {"Ir–Si": 2.38, "Ru–Si": 2.38, "Sr–Si": 3.3}, "neighbours": {"Sr": "8 Si at 3.30 Å, 4 Ru at 3.32 Å and 4 Ir at 3.32 Å [2 more Si at 3.71 Å]", "Ru": "4 Si at 2.38 Å, 4 Ir at 2.96 Å and 4 Sr at 3.32 Å", "Ir": "4 Si at 2.38 Å, 4 Ru at 2.96 Å and 4 Sr at 3.32 Å", "Si": "2 Ru at 2.38 Å, 2 Ir at 2.38 Å, 1 Si at 2.91 Å and 4 Sr at 3.30 Å [1 more Sr at 3.71 Å]"}, "lowest_mixture_of_other_formulas": [{"formula": "SrIr2Si2", "space_group": "I4/mmm", "share_of_atoms": 0.5, "formation_energy_eV_per_atom": -0.959, "structure_is_by_analogy": true}, {"formula": "SrRu2Si2", "space_group": "Fddd", "share_of_atoms": 0.5, "formation_energy_eV_per_atom": -0.759, "structure_is_from": "Alexandria"}], "energy_above_that_mixture_meV_per_atom": -14}, "structure": {"cell": {"a": 4.184, "c": 10.329}, "sites": [["Sr", "2a", 0, 0, 0], ["Ru", "2c", 0, 0.5, 0.25], ["Ir", "2d", 0, 0.5, 0.75], ["Si", "4e", 0, 0, 0.3591]], "relaxed_in": "r²SCAN", "before_relaxation": {"source": "a calculated one from the Alexandria database", "space_group": "I-4m2", "cell": {"a": 4.203, "c": 10.309}, "sites": [["Sr", "2a", 0, 0, 0], ["Ru", "2c", 0, 0.5, 0.25], ["Ir", "2d", 0, 0.5, 0.75], ["Si", "4e", 0, 0, 0.3622]]}}, "notes_on_the_results": {"notes": ["The relaxed crystal is itself among the listed phases, one from Alexandria.", "No lower state came from starting with parallel or opposed spins."]}, "run_times": {"relaxation_and_ground_state": ["The learned potential PET-MAD, first guess at the structure, which DFT may not use (5 atoms): 11 s on 4 vCPUs (AMD EPYC).", "Our DFT code, r²SCAN single point, 10 runs: from 8 s (5 atoms, 128 k-points, spin-polarised) to 28 s (10 atoms, 200 k-points, spin-polarised, light settings) on 4 vCPUs (AMD EPYC), summing to 2.4 min.", "Our DFT code, r²SCAN single point (10 atoms, 288 k-points, spin-polarised, light settings): 18 s on 16 vCPUs (AMD EPYC).", "Our DFT code, r²SCAN relaxation (5 atoms, 400 k-points, 6 steps): 16 s on 4 vCPUs (AMD EPYC).", "Our DFT code, r²SCAN single point with band energies (5 atoms, 512 k-points, bands at 210 k-points): 17 s on 4 vCPUs (AMD EPYC).", "Our DFT code, r²SCAN single point with density of states (5 atoms, 243 k-points, 1,944-point k-mesh for the density of states): 18 s on 4 vCPUs (AMD EPYC).", "Our DFT code, r²SCAN+SOC single point with density of states (5 atoms, 243 k-points, 1,944-point k-mesh for the density of states): 16 s on 16 vCPUs (AMD EPYC).", "Together these used 23 vCPU-minutes."]}}